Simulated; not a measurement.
{"formula": "IrGe", "space_group": "Pnma", "property": "relaxed structure and formation energy", "method": {"name": "r²SCAN", "program": "our DFT code", "known_error": "On alloys and other crystals with few anions or none in our tests, it missed measured formation enthalpies by 0.05 eV per atom and volumes by 1.5% on average."}, "notes": ["A learned potential took the relaxation's first steps, and DFT finished it. No distortion of lower symmetry was looked for, except any that an order of spins or orbitals brings, so the crystal may be unstable against one.", "The values with spin–orbit coupling rest on a further run, with no atom moved. All the others leave it out. In our tests on six compounds, our DFT code and VASP differed by 0.01 eV per atom on average in the coupling's effect on the formation energy.", "The hull is built from a list of measured and predicted phases of these elements, in the same method. Most of those were relaxed by a learned potential and then loosely by DFT, which in a few left the potential's cell as it was.", "In our tests the cohesive energies of 22 transition metals missed by 0.4 eV per atom on average, and a compound carries its elements' errors in proportion.", "The states at the Fermi level are averaged over about 0.1 eV.", "The formation energy is relative to fcc Ir and diamond Ge."], "structure": {"cell": {"a": 5.573, "b": 3.562, "c": 6.294}, "sites": [["Ir", "4c", 0.0014, 0.25, 0.2093], ["Ge", "4c", 0.193, 0.25, 0.5772]], "relaxed_in": "r²SCAN", "before_relaxation": {"source": "a measured one from the Crystallography Open Database", "space_group": "Pnma", "cell": {"a": 5.611, "b": 3.49, "c": 6.281}, "sites": [["Ir", "4c", 0.01, 0.25, 0.192], ["Ge", "4c", 0.185, 0.25, 0.59]]}}, "values": {"formation_energy_eV_per_atom": -0.335, "energy_above_hull_meV_per_atom": 0, "cohesive_energy_eV_per_atom": 5.84, "band_gap_eV": 0.0, "states_at_fermi_level_per_eV_per_atom": 0.51, "unenhanced_sommerfeld_coefficient_mJ_per_K2_per_mol_of_atoms": 1.21, "density_g_per_cm3": 14.08, "volume_Å3_per_atom": 15.62, "magnetic_order": "none", "formation_energy_with_spin_orbit_eV_per_atom": -0.311, "band_gap_with_spin_orbit_eV": 0.0, "states_at_fermi_level_with_spin_orbit_per_eV_per_atom": 0.52, "dimensions_of_bonding": 3, "is_polar": false, "nearest_neighbours_Å": {"Ir–Ge": 2.48}, "neighbours": {"Ir": "6 Ge at 2.48 to 2.60 Å and 4 Ir (2 at 2.83 and 2 at 3.18 Å)", "Ge": "6 Ir at 2.48 to 2.60 Å and 2 Ge at 2.96 Å"}, "lowest_mixture_of_other_formulas": [{"formula": "Ir4Ge5", "space_group": "P-4c2", "share_of_atoms": 0.9, "formation_energy_eV_per_atom": -0.355, "structure_is_from": "the Materials Project"}, {"formula": "Ir", "share_of_atoms": 0.1}], "energy_above_that_mixture_meV_per_atom": -15}, "measured": ["Measured at an unlisted temperature: a = 5.611 Å, b = 3.490 Å and c = 6.281 Å (Wyckoff, Crystal Structures, volume 1, 1963; COD 9008933). The relaxed volume is 1.6% larger. In the measured cell, the relaxed fractional coordinates put every atom within 0.12 Å of its measured place.", "The measured enthalpy of formation is −0.343 eV per atom, by direct synthesis calorimetry, taken here to be of the form with space group Pnma (quoted by Habanyama, thesis, 2004).", "The measured superconducting critical temperature is 4.7 K (quoted by Panda et al., arXiv:1903.08581, 2019).", "The measured Sommerfeld coefficient is 3.53 mJ/K² per mole of formula units, below 6 K, from the heat capacity, on a polycrystal (Hirai et al., arXiv:1803.07238, 2018).", "A measured enthalpy of formation is usually for about 298 K, and from the elements in their standard states. It includes zero-point motion and the heat that the compound and its elements take up from 0 K, which a calculated formation energy leaves out.", "Measured: Sommerfeld coefficient 1.76 mJ/(K² mol of atoms) (below 6 K, from the heat capacity, on a polycrystal).", "Measured: band gap 0 eV (B13, MnP type, a metal, no gap).", "Measured: formation enthalpy -66.2 kJ/mol, or -0.343 eV per atom (by direct synthesis calorimetry).", "Measured: formation enthalpy -66.21 kJ/mol (direct synthesis calorimetry).", "Measured: formation enthalpy -66.2 kJ/mol (by direct synthesis calorimetry).", "Measured: volume 15.37 Å³/atom (diffraction)."], "notes_on_the_results": {"notes": ["Learned potentials relaxed some other structures of this formula and put them higher, and DFT didn't calculate them, so one may still be lower. The nearest are in space groups P6_3/mmc and C2/m, and are estimated to lie about 45 and 125 meV per atom higher.", "The relaxed crystal is itself among the listed phases, one from the Materials Project, and the Materials Project or the COD lists a sample in its space group.", "No lower state came from starting with parallel spins."]}, "run_times": {"relaxation_and_ground_state": ["Our DFT code, r²SCAN single point, 5 runs (8 atoms): from 12 s (240 k-points, light settings) to 76 s (240 k-points, spin-polarised, light settings) on 4 vCPUs, summing to 3.1 min.", "Our DFT code, r²SCAN relaxation (8 atoms, 320 k-points, 6 steps): 36 s on 16 vCPUs (AMD EPYC).", "Our DFT code, r²SCAN single point with band energies (8 atoms, 360 k-points, bands at 305 k-points): 16 s on 16 vCPUs (AMD EPYC).", "Our DFT code, r²SCAN single point with density of states (8 atoms, 192 k-points, 1,536-point k-mesh for the density of states): 11 s on 16 vCPUs (AMD EPYC).", "Our DFT code, r²SCAN+SOC single point with density of states (8 atoms, 192 k-points, 1,536-point k-mesh for the density of states): 2.5 min on 16 vCPUs (AMD EPYC).", "Together these used 70 vCPU-minutes."]}}